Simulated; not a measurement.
{"formula": "Cs2AcPu2O7", "space_group": "I4/mmm", "property": "Bader charges", "method": {"name": "r²SCAN+U (U = 1 eV on Pu), with Bader's analysis of the density", "program": "our DFT code", "known_error": "In our tests on over 100 crystals, our DFT code's and VASP's mean charges of an element differed by 0.01 e in the median, and by about 0.3 e at most, in perchlorates, where our DFT code's match a calculation with all the electrons."}, "notes": ["Sites are numbered by element in the order of the structure's list, and are given only where an element's atoms differ by 0.05 e or more.", "A Bader charge is not an oxidation state: in a salt it's usually smaller, and in an alloy it also counts how the atoms share the space.", "Our own script averages the atoms' charges, and gives any maximum of the density on a bond between two like atoms of a non-metal or metalloid to those atoms.", "The values leave out spin–orbit coupling.", "The remaining notes are on the crystal's structure and ground state.", "r²SCAN+U can choose the wrong magnetic order, or give one to a crystal that really has none."], "caution": "The crystal's structure or ground state is in some doubt; see the notes after the results.", "structure": {"cell": {"a": 4.396, "c": 23.642}, "sites": [["Cs", "4e", 0, 0, 0.1933], ["Ac", "2a", 0, 0, 0], ["Pu", "4e", 0, 0, 0.4089], ["O", "2b", 0, 0, 0.5], ["O", "4e", 0, 0, 0.3236], ["O", "8g", 0, 0.5, 0.0732]], "relaxed_in": "r²SCAN+U (U = 1 eV on Pu)", "starting_structure": "a calculated one from the Alexandria database"}, "values": {"mean_charges_e": {"Cs": 0.83, "Ac": 2.31, "Pu": 2.46, "O": -1.27}, "charges_of_unlike_sites_e": {"O1": -1.16, "O2": -1.22, "O3": -1.33}, "mean_basin_volumes_Å3": {"Cs": 34.8, "Ac": 21.7, "Pu": 15.6, "O": 15.1}}, "ground_state": {"method": "r²SCAN+U", "program": "our DFT code", "energy_above_hull_meV_per_atom": 39, "magnetic_order": "ferromagnetic", "kind_of_order_is_decided_in_this_method": false}, "notes_on_the_results": {"notes": ["The remaining notes are on the crystal's structure and ground state.", "The ground state's moments on plutonium are the spins alone, without the orbital moments that spin–orbit coupling brings. The real moments on plutonium, and their order, may be quite different, or they may vanish.", "The magnetic order is undecided, since the lowest states are too close to rank with confidence.", "An order of the f orbitals strains the crystal by up to 0.2% and shifts atoms by up to 0.05 Å, which is averaged out in the structure that is given."]}, "run_times": {"this_property": ["Our DFT code, r²SCAN+U single point with Bader charges (12 atoms, 200 k-points, spin-polarised): 44 s on 16 vCPUs (Intel Xeon)."]}}